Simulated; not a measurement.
{"formula": "La3ZnSn", "space_group": "C2/m", "property": "optical response and colour of a metal", "method": {"name": "r²SCAN", "program": "dft", "known_error": "In our tests on 21 metals, its reflectance near 633 nm missed the measured one by 4 percentage points in the median, but by 19 to 28 in copper, TiN and AuAl₂, and in an earlier test by 38 in VN."}, "notes": ["The spectrum is that of independent particles, without local fields or spin–orbit coupling. The free electrons' damping isn't calculated, but taken as 0.1 eV. The transitions between bands are smeared by 0.1 eV, and their lifetimes, which would smooth peaks and dips, are left out.", "A reflectance is a flat surface's at normal incidence, and the colour is that of its mirror reflection in daylight. They and ε are means over polarisations. The film is free-standing and has that mean ε, and the sunlight is AM1.5G. The sphere is far smaller than the wavelength, and a value for a range is a mean over photon energy.", "r²SCAN misplaces the f levels of La, so the transitions from or to them are unreliable.", "The lowest plasmon is taken as the first energy at which ε₁ rises through zero with an ε₂ under 2, or under 5 if that zero is sharp. The strongest peak of energy loss can lie far higher. Over 8 eV ε₁ often grazes zero, so the plasmon can be many eV wide, and another zero could have counted. Its energy hasn't been tested against measurement."], "values": {"unscreened_plasma_energy_of_free_electrons_eV": 2.16, "least_unscreened_plasma_energy_over_polarisations_eV": 1.89, "polarisation_of_plasmon_and_onset": "in the direction in which the crystal conducts best", "lowest_plasmon_eV": 11.94, "interband_onset_eV": null, "reflectance_percent": {"450 nm": 56, "550 nm": 58, "633 nm": 57, "650 nm": 58}, "permittivity_at_633_nm": {"ε1": -2.5, "ε2": 22}, "interband_ε2": {"0.5 eV": 61, "0.75 eV": 37, "1 eV": 34, "1.25 eV": 30, "1.5 eV": 29, "2 eV": 21, "3 eV": 10, "5 eV": 5.5}, "plasmonic_quality_−ε1/ε2_at_633_nm": 0.12, "colour_CIELAB": {"L*": 80, "a*": -1, "b*": 2, "C*": 2}, "sunlight_absorbed_by_an_opaque_piece_percent": 42, "daylight_through_a_10_nm_film_percent": 23, "width_of_hyperbolic_range_eV": 0.0, "absorption_of_a_small_sphere_in_water_um2_per_um3": {"400 to 700 nm": 18, "700 to 1350 nm": 4.7}, "mean_interband_ε2_from_800_to_2500_nm": 35}, "structure": {"cell": {"a": 18.809, "b": 4.767, "c": 6.935, "beta": 94.31}, "sites": [["La", "4i", 0.0028, 0, 0.2719], ["La", "4i", 0.2093, 0, 0.6151], ["La", "4i", 0.3783, 0, 0.9698], ["Zn", "4i", 0.2234, 0, 0.0882], ["Sn", "4i", 0.4027, 0, 0.4805]], "relaxed_in": "r²SCAN", "starting_structure": "a calculated one from the Alexandria database"}, "ground_state": {"method": "r²SCAN", "program": "dft", "energy_above_hull_meV_per_atom": 89, "magnetic_order": "none"}, "notes_on_the_results": {"notes": ["The free electrons' plasma energy is 2.16 eV (2.4 at 29° from a, 2.1 along b and 1.9 at 25° from c). The plasmon is given for light polarised in the direction in which the crystal conducts best. That polarisation's ε₁ first rises through zero at 0.72 eV, but with an ε₂ of 41 that is too damped to count as a plasmon. The lowest zero that is sharp, or has little loss, is the plasmon at 11.94 eV.", "For light polarised in the direction in which the crystal conducts best, the ε₂ of the transitions between bands is already over 1 at 0.3 eV, the lowest energy that is looked at, so no onset is given. A clear window, in which it stays under 1 just above the plasmon, is looked for only where the plasmon lies under 5 eV.", "At 633 nm, by axis, ε is −7.5 + 22i at 10° from a, −1.7 + 20i nearly perpendicular to the ab plane and 1.7 + 23i along b. Depending on the polarisation, the reflectance runs from 54 to 62%, a contrast of 8 points.", "The absorption of a small sphere of it in water has no strong, clear peak between 0.5 and 5 eV, but rises to 92 μm² per μm³ by 5 eV. The sphere's plasmon needs ε₁ near −3.5 and a small ε₂.", "From 1.26 eV to 2.06 eV, ε₁ is negative for one polarisation and positive for another, and that is the widest of several such stretches. But to count as hyperbolic it has to be larger in size than ε₂ in both, and no such range is 0.05 eV wide. Within that stretch it comes nearest at 1.92 eV, where ε is −7.7 + 23i at 12° from a and 1.8 + 22i along b."]}, "run_times": {"this_property": ["r²SCAN single point with independent-particle optics (10 atoms, 200 k-points, 100-point k-mesh for the optics, 217 bands, k·p interpolation between the k-points): 45 s on 16 vCPUs (AMD EPYC)."]}}